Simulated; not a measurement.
{"formula": "HfZr2S6", "space_group": "C2/m", "property": "one free layer's structure and bands, and the energy to peel it off the crystal", "method": {"name": "r²SCAN+rVV10, with HSE06 for the gap that is marked so", "program": "dft", "known_error": "In our tests its exfoliation energies lay within the wide scatter of measurements for three crystals and 35% under the one measurement for a fourth, the gaps of 11 monolayers were on average a fifth narrower than tunnelling spectra give on a substrate (which itself narrows them), and the ionisation energies of three dichalcogenides were within 0.15 eV of the usual values on a substrate, so that with the narrow gaps their affinities came out 0.4 to 0.6 eV too large, while wide-gap BN's ionisation energy was 1.5 eV too small. Those tests were all without HSE06."}, "notes": ["Here k is in the reciprocal vectors of the layer's cell.", "The layer's other figures leave out spin–orbit coupling.", "The shortest contact between the crystal's layers is S–S.", "The layer was relaxed with about 14 Å of vacuum between its images, keeping its symmetry, and wasn't tested for distortions or unstable vibrations. Its cell is converged to about 0.3% by its stress, with any steps made between relaxations in fixed cells.", "The space group and the ground state are the bulk crystal's, as are the sizes of the errors in the later notes, though their warnings about the method hold for the layer too.", "The remaining notes are on the crystal's structure and ground state.", "The gap in r²SCAN+rVV10 is typically 20 to 30% too narrow, by our tests."], "caution": "Some of these results are doubtful; see the notes after them.", "structure": {"free_layer": {"layer_group_in_its_standard_setting": "c2/m11", "cell": {"a": 3.659, "b": 9.683, "gamma": 100.89}, "columns": ["element", "x", "y", "height_Å"], "atoms": [["Hf", 0.0, 0.0, 0.0], ["Zr", 0.6663, 0.3326, -0.004], ["Zr", 0.3337, 0.6674, 0.004], ["S", 0.2224, 0.4447, -1.447], ["S", 0.8899, 0.7798, -1.439], ["S", 0.5544, 0.1088, -1.437], ["S", 0.4456, 0.8912, 1.437], ["S", 0.1101, 0.2202, 1.439], ["S", 0.7776, 0.5553, 1.447]], "relaxed_in": "r²SCAN+rVV10"}, "bulk_crystal": {"cell": {"a": 13.339, "b": 3.659, "c": 8.639, "beta": 104.42}, "sites": [["Hf", "2a", 0, 0, 0], ["Zr", "4i", 0.3334, 0, 0.6676], ["S", "4i", 0.0283, 0, 0.3019], ["S", "4i", 0.3045, 0, 0.3626], ["S", "4i", 0.364, 0, 0.9728]], "relaxed_in": "r²SCAN+rVV10", "starting_structure": "a calculated one from the Alexandria database"}}, "values": {"exfoliation_energy_meV_per_Å2": 18.0, "exfoliation_energy_meV_per_atom": 69, "layer_band_gap_eV": 1.53, "layer_gap_is_direct": false, "layer_least_direct_gap_eV": 1.64, "layer_valence_top_at": "Γ", "layer_conduction_bottom_at": "k = (0, 0.5)", "layer_band_gap_hse06_eV": 2.02, "layer_band_gap_with_spin_orbit_eV": 1.47, "layer_ionisation_energy_eV": 6.76, "layer_electron_affinity_eV": 5.24, "layer_magnetic_order": "none", "layer_thickness_between_outermost_nuclei_Å": 2.89, "layer_strain_when_freed_percent": 0.0, "layer_spacing_in_the_crystal_Å": 5.87, "shortest_contact_between_layers_Å": 3.65}, "ground_state": {"method": "r²SCAN+rVV10", "program": "dft", "energy_above_hull_meV_per_atom": 1, "magnetic_order": "none"}, "notes_on_the_results": {"notes": ["Where the edges lie is less sure than the gap, since other valleys may come close.", "In HSE06, by the DFT code, at the same positions and without spin–orbit coupling, the layer's gap is 2.02 eV, indirect by 0.13 eV. The crystal's gap in HSE06 is 1.70 eV.", "In the DFT code's r²SCAN+rVV10, the layer's gap is 1.47 eV with spin–orbit coupling and 1.53 eV without."]}, "run_times": {"this_property": ["r²SCAN+rVV10 single point, 12 runs (9 atoms): from 12 s to 28 s (both of those: 105 k-points) on 4 vCPUs (AMD EPYC), summing to 3.6 min.", "r²SCAN+rVV10 relaxation in a fixed cell, 3 runs (9 atoms, 21 k-points, cell with vacuum): from 8 s (2 steps) to 12 s (4 steps) on 16 vCPUs (AMD EPYC), summing to 31 s.", "r²SCAN+rVV10 single point with band energies, 2 runs (9 atoms, bands at 35 k-points): 9 s (20 k-points) and 11 s (21 k-points, cell with vacuum) on 16 vCPUs (AMD EPYC).", "r²SCAN+rVV10 single point with band energies, 2 runs (9 atoms, bands at 12 k-points): 15 s (20 k-points) and 18 s (21 k-points, cell with vacuum) on 4 vCPUs (AMD EPYC).", "HSE06 single point with band energies (9 atoms, 20 k-points, bands at 5 k-points): 35 s on 32 vCPUs (AMD EPYC).", "HSE06 single point with band energies (9 atoms, 80 k-points, bands at 4 k-points): 25 s on 16 vCPUs (AMD EPYC).", "r²SCAN+rVV10+SOC single point with band energies (9 atoms, 12 k-points, bands at 9 k-points): 11 s on 16 vCPUs (AMD EPYC).", "Together these used 58 vCPU-minutes."]}}